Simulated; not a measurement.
{"formula": "Cr2Ni6Pd", "space_group": "C2/m", "property": "plasma frequency and Fermi velocity", "method": {"name": "r²SCAN", "program": "The DFT code and BoltzTraP2 26.3.1", "known_error": "In our tests on 28 metals, its plasma frequencies missed the measured ones by 13% in the median and were mostly too high, most of all in the magnets Fe and FeSn, at 1.7 and 2.6 times the measured."}, "notes": ["BoltzTraP2 interpolated the bands from 5598 irreducible k-points. The sums over the Fermi surface are at 300 K, without spin–orbit coupling. The plasma frequency is Drude's, unscreened. All electrons are taken to have one mean free path λ, which isn't calculated. Correlations that make electrons heavier are left out.", "These are the figures of the magnetic order that is given, and can change much with that order.", "The remaining notes are on the crystal's structure and ground state.", "r²SCAN puts the magnetic metals Cr, Fe and Co too low in energy beside many of their compounds, so one that has been made can seem unstable, most of all where that element is among its competing phases.", "r²SCAN can give a metal moments that are too large, or that the real one lacks, and can choose the wrong order."], "values": {"plasma_frequency_eV": 2.54, "rms_fermi_velocity_1e5_m_per_s": 1.62, "resistivity_times_mean_free_path_1e-16_ohm_m2": 14.3, "lowest_plasma_frequency_eV": 2.28, "highest_plasma_frequency_eV": 2.96, "resistivity_times_mean_free_path_along_best_axis_1e-16_ohm_m2": 11.9, "resistivity_times_mean_free_path_along_worst_axis_1e-16_ohm_m2": 16.4}, "structure": {"cell": {"a": 8.053, "b": 3.562, "c": 7.608, "beta": 108.91}, "sites": [["Cr", "4i", 0.323, 0, 0.7667], ["Ni", "4i", 0.0031, 0, 0.3412], ["Ni", "4i", 0.3366, 0, 0.4485], ["Ni", "4i", 0.3352, 0, 0.1189], ["Pd", "2a", 0, 0, 0]], "relaxed_in": "r²SCAN", "starting_structure": "a calculated one from the Alexandria database"}, "ground_state": {"method": "r²SCAN", "program": "dft", "energy_above_hull_meV_per_atom": 75, "magnetic_order": "antiferromagnetic"}, "notes_on_the_results": {"notes": ["The plasma frequency is 2.96 eV at 9° from c, 2.33 at 9° from the normal to the bc plane and 2.28 along b, with a root mean square of 2.54. On their own k-mesh, these sums have 1.09 states per eV and atom at the Fermi level.", "The resistivity times λ is 11.9 × 10⁻¹⁶ Ω m² at 9° from the normal to the ab plane, 15.3 along b and 16.4 at 9° from a, with a harmonic mean of 14.3."]}, "run_times": {"this_property": ["r²SCAN single point with band energies, 44 runs (18 atoms, 432 k-points, spin-polarised): from 59 s (bands at 104 k-points) to 1.9 min (bands at 254 k-points) on 16 vCPUs, summing to 62 min.", "BoltzTraP2, band interpolation and Boltzmann transport, 4 runs (18 atoms, 34 bands): from 6 s (104 irreducible k-points) to 25 s (1,976 irreducible k-points) on 4 vCPUs (Intel Xeon), summing to 49 s.", "BoltzTraP2, band interpolation and Boltzmann transport (18 atoms, 34 bands, 5,598 irreducible k-points): 2.5 min on 32 vCPUs (AMD EPYC).", "Together these used 18 vCPU-hours."]}}